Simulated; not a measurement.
{"film": "amorphous In–Zn oxide (In:Zn = 1:1)", "defect": "a doubly ionised oxygen vacancy", "series": "Oxygen vacancies in whole cells of amorphous In–Ga–Zn oxides, from film to film", "method": "Plane-wave PAW DFT in our DFT code, at the one k-point (¼, ¼, ¼) and at the film's own fixed lattice. r²SCAN found the structures, with the middle of a smooth cutoff at 330 eV in the searches and then at 540 eV. HSE06, DD-PBE0 and HISS are single points at those structures, at 510 eV. DD-PBE0 has 1/ε∞ = 0.248 of exact exchange, by the film's calculated ε∞, and HISS is a double range-separated hybrid. An even number of electrons was relaxed without spin, and then tested for a lower magnetic state in r²SCAN, but not in the hybrids. \"HSE06, relaxed\" has each structure converged again in HSE06. The search alone was at the k-point (½, ½, ½). A site is named by the metals about its O in the perfect film. A vacancy's site is the O's place that is left over when all O are matched to those by the least movement. The vacancy was relaxed at every O, and again with each near O halfway into it. Further starts came from a learned potential, which relaxed nine hard shakes at every O, and annealed the 16 lowest sites for 16 ps at up to 900 K. The neutral vacancy was relaxed at every O and about the lowest ionised forms, with metals drawn together, but had no anneal of its own, which may raise the level. A neutral form counts only if it keeps its electrons, though one that gives them to the conduction band may lie lower. A minimum or a hop wasn't kept if its atoms that move over 0.5 Å (16 or more, for a neutral form) form a chain across the cell, and so join their own images. A glass can relax for good when it's disturbed. So at low or limiting minima the defect was undone and the film relaxed, and any gain of over 0.05 eV was added back there, and at each minimum that is nearer to that film than to the first. That test can miss a gain, so a low site may still owe some of its depth to one. It can also find a gain that a form hadn't taken, which puts that form too high. A vacancy's O was put back in its own place and in other holes, 24 of them for the lowest sites. A minimum's chain across the cell was counted from the first film. But once the search had ended, up to two refused minima of charge +2 were tested further, if they lay over 0.05 eV under the lowest and had no chain as counted from a film that had relaxed for good. Each was kept if it stayed that low after more tests for a gain, and also after allowing for its change against plain vacancies in a cell four times as large. A gain that those tests found was also added back at any kept minimum that is nearer to its film than to every earlier one. The table's energies are r²SCAN single points at 540 eV on the search's structures. An O's lowest minimum may also be one that the search for hops came upon, and the low sites were searched hardest. The cell's lowest were relaxed again at 540 eV. A linear fit of ours, of the hybrids' energies to interatomic distances, then picked any further minima of charge +2 that a hybrid might put under the lowest, and up to three of those were converged too. One was passed over if it lay in another relaxed film, or if its own or a neighbour's undoing showed a gain in r²SCAN, or by that fit one of over half its depth in a hybrid. No value is the fit's. A formation energy has the Fermi level at the same method's conduction edge, with the atoms at rest, counts O from ½O₂ and H from ½H₂, and has Kumagai and Oba's correction for a charge's images, as the mean over the cell's converged structures at that charge. The level is the Fermi level at which the lowest forms that were found at the two charges tie, wherever they lie in the cell. It's counted from that edge, so one in the gap is negative. Lengths, charges and harmonic wavenumbers are r²SCAN's. In, Ga and Zn count as bonded to O within 2.65, 2.35 and 2.5 Å, and to H within 2.45, 2.2 and 2.25. A bond to O is broken or made if it passes that by 0.15 Å on both sides.", "film's_making": "The film is modelled by 7 cubic, periodic and stoichiometric cells of 162 atoms, with no surface and no hydrogen of their own. A learned potential cooled each from a melt, at 10 K/ps from 1,900 to 700 K, at no pressure. 5 more of this film's cells were dropped for beginning to crystallise. r²SCAN relaxed the cells to zero pressure, though a cube keeps a shear stress of about 1 GPa, and aged them: it put a vacancy (neutral, and +2) or a proton at each O, or a hydride beside each metal atom, relaxed, undid that and relaxed again, and kept any form that was over 0.04 eV lower with no O–O or metal–metal bond. A wider search can still find lower ones. A sputtered or ALD film isn't made so, and its structure may differ.", "known_errors": "In six cells of different compositions, r²SCAN's search for the ionised vacancy went on with more starts at every O, about 65% more hops and a longer anneal at 1,000 K, which lowered the lowest site in two, by 0.05 and 0.15 eV (2 and 10% of the long-range barrier). None of those cells was of lowered density. A minimum that is nearer to several relaxed films than to the first takes the greatest of their gains, which may be too much. At the search's own sites every method takes r²SCAN's gain, which the lowest has in about a third of the cells. Some of a site's depth in a hybrid may be a gain of the film's that r²SCAN lacks. The remaining tests were of defects at single sites in such films. Forms in five compositions were relaxed again in cells eight times as large, in r²SCAN at the lower cutoff and with no new search. Some bare vacancies then gave their electrons to the band, and fell by 0.4 to 1.5 eV (30% of r²SCAN's gap or more), so the small cell can hold forms that a film wouldn't. They were all three neutral ones whose filled level lay within 0.3 eV of the conduction edge, three of 13 from there to 0.7, and seven of nine at +1 within 0.6, but none of 13 deeper forms. With electrons kept at the defect, 39 levels moved by 0.05 eV (root mean square; 4% of that gap), and 81 formation energies by 0.06, but 20 others, in which more than five atoms move over 0.5 Å, by 0.18 (15%). At the same structures, 16 r²SCAN levels differed in VASP by 0.04 eV, and 40 formation energies by 0.07 (root mean squares; 3 and 5% of the gap). From each method's conduction edge, 29 levels lay on average 0.57 eV higher in r²SCAN than in the RPA with G₀W₀'s edge, and 0.40 higher in HSE06 (19 and 14% of G₀W₀'s gap). DD-PBE0's and HISS's differed from the RPA's by 2 and 5% of it (root mean squares), though their gaps are 17% wider.", "lab_check": "We found no measured thermodynamic level or formation energy of this defect in an amorphous film, so those and their trends with composition are unchecked. In crystalline ZnO, each method makes the vacancy deep, with no stable +1 charge, as is observed. Its filled level's depth there was 32% (1.0 eV) less than its absorption peak's energy in HSE06, which misses our bar of 0.8 eV, and 9 to 11% less in DD-PBE0 and HISS. With no bar set, 53 neutral vacancies' filled levels in amorphous InGaZnO₄ were compared with the mean optical depths of states in two sorts of transistor, which were put down to vacancies only by comparison with DFT. On average HSE06's were 17 and 31% too shallow, DD-PBE0's 36 and 13% too deep, and HISS's within 15%. HSE06's gap of amorphous InGaZnO₄ is 21% under measured ones, and DD-PBE0's and HISS's are 8 to 9% over.", "cell": {"name": "cell 7", "atoms": "In36 Zn36 O90", "side_Å": 12.81, "film's_density_g/cm³": 6.32, "defects_per_cm³": "5e+20"}, "table_in_r²SCAN": {"columns": "the O that was taken out and its metals; after a plain relaxation, the O whose place is vacant, the furthest move of an atom in Å and the energy; and the energy of the lowest minimum that was found with the first O's place vacant. Energies are in eV, over the table's lowest.", "rows": ["72 In2Zn2 72 0.9 1.33 1.33", "73 InZn3 73 0.8 1.11 1.11", "74 In3 74 1.0 1.80 1.80", "75 In2Zn2 75 0.9 1.09 0.88", "76 In2Zn2 76 0.9 0.64 0.64", "77 In4 77 0.7 0.67 0.50", "78 In2Zn2 78 0.9 1.10 1.10", "79 InZn2 79 0.8 1.57 1.39", "80 InZn2 80 1.1 1.61 1.54", "81 InZn3 81 0.5 1.98 1.85", "82 In3Zn 82 1.0 1.25 1.25", "83 In3Zn 83 0.7 1.74 1.29", "84 InZn2 142 1.7 0.24 none", "85 In3Zn 85 0.7 1.35 1.35", "86 In3Zn 86 1.2 1.75 1.75", "87 In3Zn 87 0.7 1.25 0.88", "88 In4 88 0.6 1.71 1.68", "89 In3Zn 89 0.6 1.75 1.75", "90 In3Zn 90 0.7 2.58 2.58", "91 In2Zn 91 0.9 1.20 1.08", "92 In2Zn2 92 0.5 2.59 2.46", "93 In2Zn2 93 0.8 1.21 0.68", "94 In3Zn 94 0.8 1.43 1.23", "95 In4 95 1.0 0.83 0.42", "96 In2Zn2 96 0.4 0.98 0.74", "97 In2Zn 97 0.8 1.68 1.45", "98 InZn3 98 0.7 1.37 1.34", "99 In3Zn 99 0.8 1.01 1.01", "100 In4 100 0.6 2.22 2.15", "101 In2Zn2 101 1.4 1.09 1.09", "102 InZn3 102 1.3 1.22 1.22", "103 In2Zn2 103 0.6 1.86 1.62", "104 In2Zn2 104 0.6 1.49 1.48", "105 In3Zn 122 2.6 1.24 2.22", "106 In2Zn2 106 0.8 1.18 1.09", "107 InZn2 145 2.0 0.05 1.17", "108 In3 77 1.6 0.74 0.43", "109 In3Zn 109 0.7 1.54 1.46", "110 Zn4 110 0.7 1.77 1.62", "111 In2Zn 111 1.2 0.95 0.95", "112 In3Zn 112 0.5 1.90 1.90", "113 In4 113 0.8 1.79 1.66", "114 In2Zn2 114 1.2 1.26 1.02", "115 In2Zn2 115 1.1 2.43 1.47", "116 In2Zn2 116 1.1 1.49 1.49", "117 In3 117 0.8 1.09 0.94", "118 In2Zn 155 2.2 0.98 0.70", "119 In3Zn 119 1.1 2.45 2.45", "120 In2Zn2 120 1.1 2.11 2.11", "121 In3Zn 121 0.5 2.13 2.09", "122 In2Zn2 122 1.1 1.24 1.09", "123 In3Zn 123 0.5 1.55 1.55", "124 In3Zn 124 0.7 1.32 0.82", "125 In2Zn2 125 1.1 0.67 0.53", "126 In2Zn2 126 0.9 1.69 1.60", "127 InZn2 127 0.5 1.66 1.66", "128 InZn3 128 0.7 1.92 1.77", "129 InZn3 129 0.6 1.67 1.67", "130 In3Zn 142 1.6 0.88 0.62", "131 In3Zn 131 0.7 2.13 2.13", "132 InZn2 132 1.0 1.39 1.39", "133 In2Zn2 133 0.8 1.70 1.26", "134 In3Zn 134 0.4 1.34 1.33", "135 In3 135 0.5 2.65 2.65", "136 In2Zn2 136 0.9 2.22 2.22", "137 In2Zn 137 0.8 0.81 0.54", "138 InZn3 138 0.7 1.75 1.66", "139 In3Zn 139 0.4 1.04 0.95", "140 In3Zn 140 1.1 1.06 1.06", "141 In2Zn2 141 1.4 2.04 2.04", "142 In2Zn2 142 1.2 0.21 0.08", "143 InZn2 143 1.1 2.15 1.82", "144 In2Zn 95 3.0 0.85 none", "145 In2Zn2 145 0.9 0.00 0.00", "146 In2Zn2 146 0.8 0.70 0.68", "147 InZn2 147 1.1 2.74 2.68", "148 InZn3 148 0.7 0.40 0.25", "149 In3Zn 149 1.1 1.51 1.51", "150 Zn4 150 1.0 1.12 1.03", "151 InZn3 76 1.9 0.85 1.39", "152 In2Zn2 152 0.8 1.40 1.40", "153 In2Zn 153 1.1 0.98 0.83", "154 InZn3 81 2.6 2.00 none", "155 In3Zn 155 0.6 0.97 0.49", "156 In2Zn2 137 2.8 0.81 none", "157 InZn2 157 1.1 0.87 0.66", "158 In3Zn 158 1.6 1.71 1.65", "159 InZn2 159 1.2 0.89 0.89", "160 In3Zn 160 0.9 1.61 1.45", "161 InZn3 161 1.4 2.07 2.07"], "after_a_plain_relaxation": {"mean_eV": 1.4, "standard_deviation_eV": 0.58, "mean_by_metals_eV": {"In2Zn": "1.06 at 7 sites", "InZn2": "1.32 at 10 sites", "In2Zn2": "1.33 at 26 sites", "In4": "1.44 at 5 sites", "InZn3": "1.48 at 11 sites", "In3Zn": "1.54 at 25 sites", "In3": "1.57 at 4 sites"}}}, "cell's_gap_eV": {"r²SCAN": 0.79, "HSE06": 1.88, "DD-PBE0": 2.55, "HISS": 2.76, "HSE06, relaxed": 1.96}, "lowest_at_charge_+2": [{"site": "O 145 (In2Zn2)", "its_metals_in_the_perfect_film_(and_how_many_O_each_has)": "Zn at 2.00 Å (4 O), In at 2.09 Å (5 O), Zn at 2.09 Å (5 O), In at 2.17 Å (5 O)", "film's_change": {"furthest_move": "O by 0.91 Å", "move_over_0.5_Å": "1 O, 1 In and 1 Zn", "bonds_made": "1 In–O and 2 Zn–O"}, "atoms_within_3.5_Å_xyz": "O 2.06 0.50 0.36; In 1.83 -1.23 -0.61; Zn -1.59 -0.91 -1.50; O 0.15 -1.78 -1.69; Zn 1.45 2.04 -0.45; O -2.50 -0.93 0.20; In -1.60 -0.32 2.12; O 0.39 -0.04 2.73; O -0.23 2.89 -0.88; O 1.55 0.49 -2.57; O -1.57 0.82 -2.55; O -1.75 1.79 1.95; Zn -0.55 3.03 1.03; Zn 1.22 1.74 2.70", "formation_energy_eV": {"r²SCAN": 1.32, "HSE06": 1.34, "DD-PBE0": 1.95, "HISS": 2.24, "HSE06, relaxed": 1.38}}, {"site": "O 145 (In2Zn2)", "its_metals_in_the_perfect_film_(and_how_many_O_each_has)": "Zn at 2.00 Å (4 O), In at 2.09 Å (5 O), Zn at 2.09 Å (5 O), In at 2.17 Å (5 O)", "film's_change": {"furthest_move": "O by 0.94 Å", "move_over_0.5_Å": "2 O, 2 Zn and 1 In", "bonds_broken": "2 Zn–O", "bonds_made": "1 In–O and 3 Zn–O"}, "atoms_within_3.5_Å_xyz": "O 2.03 0.47 0.36; In 1.84 -1.22 -0.69; Zn -1.59 -0.95 -1.54; O 0.15 -1.81 -1.74; Zn 1.47 2.04 -0.43; In -1.60 -0.34 2.08; O -2.51 -0.96 0.16; O 0.37 -0.04 2.73; O -0.22 2.86 -0.89; O 1.58 0.43 -2.60; O -1.57 0.80 -2.56; O -1.76 1.77 1.93; Zn -0.57 3.01 1.01; Zn 1.21 1.72 2.71", "formation_energy_eV": {"r²SCAN": 1.35, "HSE06": 1.49, "DD-PBE0": 2.09, "HISS": 2.49, "HSE06, relaxed": 1.51}}], "lowest_at_charge_0,_from_217_starts": [{"site": "O 75 (In2Zn2)", "trapped_electrons": {"of_the_highest_filled_level": "In with 4 O has 21% (and gains 0.76 e), Zn with 3 O has 15% (and gains 0.31 e)", "closest_of_those_metals": "In–Zn at 2.51 Å, against 2.79 in the perfect film"}, "film's_change": {"furthest_move": "O by 0.96 Å", "move_over_0.5_Å": "2 O and 1 Zn", "bonds_broken": "1 In–O", "bonds_made": "1 Zn–O"}, "atoms_within_3.5_Å_xyz": "In 1.28 0.53 1.42; Zn -0.74 1.79 0.63; Zn 1.19 -2.09 0.27; In 0.26 -0.50 -2.36; O 1.91 -1.19 -1.19; O -2.46 0.98 0.29; O -1.52 -1.64 -1.50; O 1.56 1.41 -2.04; O -0.23 -0.77 2.95; O -1.49 0.77 -2.60; O -0.23 -3.00 0.98; O 2.29 -1.35 1.71; In -3.02 -0.21 -1.26; O 2.89 1.57 0.33; O -0.38 3.23 -0.65; Zn -1.90 -2.91 -0.20", "formation_energy_eV": {"r²SCAN": 2.62, "HSE06": 2.31, "DD-PBE0": 2.32, "HISS": 2.62, "HSE06, relaxed": 2.3}}, {"site": "O 101 (In2Zn2)", "trapped_electrons": {"in_a_bond_whose_level_is_mixed_with_r²SCAN's_highest_valence_state,_or_lies_under_it": "In with 4 O (and gains 0.57 e), Zn with 3 O (and gains 0.43 e)", "closest_of_those_metals": "In–Zn at 2.58 Å, against 3.08 in the perfect film"}, "film's_change": {"furthest_move": "O by 0.88 Å", "move_over_0.5_Å": "2 O", "bonds_broken": "1 In–O"}, "atoms_within_3.5_Å_xyz": "Zn -0.38 -1.04 1.20; Zn -0.28 -0.80 -1.58; In -1.35 1.18 0.31; O 1.72 -0.56 -1.62; In 2.06 1.38 -0.64; O 0.18 2.42 -0.97; O 1.65 1.72 1.49; O 1.29 -1.12 2.36; O -2.56 -1.01 -1.26; O -0.41 -3.04 1.08; Zn 2.74 -0.08 1.78; O -0.65 0.28 -3.21; O -0.42 -2.66 -2.03; O -1.35 -1.23 2.96; O -1.31 2.82 1.58", "formation_energy_eV": {"r²SCAN": 2.72, "HSE06": 2.52, "DD-PBE0": 2.52, "HISS": 2.97, "HSE06, relaxed": 2.49}}, {"site": "O 101 (In2Zn2)", "trapped_electrons": {"in_a_bond_whose_level_is_mixed_with_r²SCAN's_highest_valence_state,_or_lies_under_it": "In with 4 O (and gains 0.55 e), Zn with 3 O (and gains 0.43 e)", "closest_of_those_metals": "In–Zn at 2.59 Å, against 3.08 in the perfect film"}, "film's_change": {"furthest_move": "O by 0.29 Å"}, "atoms_within_3.5_Å_xyz": "Zn -0.36 -1.04 1.21; Zn -0.28 -0.81 -1.56; In -1.37 1.16 0.31; O 1.73 -0.58 -1.60; In 2.06 1.36 -0.62; O 0.18 2.40 -0.96; O 1.66 1.70 1.52; O 1.31 -1.15 2.37; O -2.56 -1.00 -1.26; O -0.41 -3.05 1.09; Zn 2.74 -0.09 1.79; O -0.65 0.26 -3.20; O -0.44 -2.65 -2.03; O -1.33 -1.22 2.96; O -1.32 2.81 1.59", "formation_energy_eV": {"r²SCAN": 2.75, "HSE06": 2.54, "DD-PBE0": 2.55, "HISS": 2.98, "HSE06, relaxed": 2.49}, "notes": ["Converging it again in HSE06 moved an atom by 0.6 Å, to another structure, whose energy is the one given."]}], "level_(+2/0)_from_the_conduction_edge_eV": {"r²SCAN": 0.65, "HSE06": 0.48, "DD-PBE0": 0.19, "HISS": 0.19, "HSE06, relaxed": 0.46}, "methods_agree_on_its_sign": true, "notes": ["The defect was undone at 51 minima of charge +2, and gains of up to 0.71 eV were added back at 22 of all 517."], "run_times": ["rough r²SCAN relaxations of a search, in our DFT code, 74 runs (161 atoms): 90 to 487 s each on 8 vCPUs (AMD EPYC, Intel Xeon).", "relaxations with a learned potential, and not DFT, 2 runs (161 atoms): 49 to 65 s each on one shared H100.", "rough r²SCAN relaxations of a search, in our DFT code, 36 runs (161 to 162 atoms): 11 to 89 s each on one H200.", "anneals by molecular dynamics, and relaxations with a learned potential, and not DFT, 2 runs (161 atoms): 309 to 310 s each on one shared H100.", "r²SCAN single points at the search's sites, with the search for lower states, in our DFT code, 6 runs (161 atoms): 78 to 93 s each on one H200.", "r²SCAN relaxation and single point, in our DFT code, 11 runs (161 to 162 atoms): 11 to 20 s each on one H200.", "single points in HSE06, DD-PBE0, HISS, with the search for lower states, in our DFT code, 19 runs (161 to 162 atoms): 35 to 60 s each on one H200.", "HSE06 relaxation and single point, in our DFT code, 11 runs (161 to 162 atoms): 20 to 29 s each on one H200.", "single points in r²SCAN, HSE06, DD-PBE0, HISS, with the search for lower states, in our DFT code (162 atoms): 129 s on one H200.", "single points in HSE06, with the search for lower states, in our DFT code (162 atoms): 36 s on one H200.", "the whole cell's rough r²SCAN force constants, by finite differences, in our DFT code, 15 runs (161 atoms): 105 to 152 s each on one H200.", "r²SCAN saddle search and single point, in our DFT code, 8 runs (161 atoms): 12 to 17 s each on one H200.", "HSE06 saddle search and single point, in our DFT code, 8 runs (161 atoms): 27 to 62 s each on one H200.", "the molecule O₂ in each method, in our DFT code (2 atoms): 44 s on one H200.", "r²SCAN saddle search and single point, in our DFT code (161 atoms): 330 s on 8 vCPUs (Intel Xeon).", "single points in HSE06, DD-PBE0, HISS, with the search for lower states, in our DFT code (161 atoms): 51 s on one H100.", "HSE06 saddle search and single point, in our DFT code (161 atoms): 43 s on one H100.", "the whole cell's rough r²SCAN force constants, by finite differences, in our DFT code (161 atoms): 134 s on one H100."]}